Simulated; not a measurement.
{"formula": "TiCu2Au", "space_group": "F-43m", "property": "orbital make-up of the electronic states", "method": {"name": "r²SCAN, with Löwdin's projections of the states", "program": "our DFT code", "known_error": "In our tests on 61 crystals, our DFT code and VASP agreed within 0.05 eV on a centre and 1 point on a share nine times in ten, but another choice of orbitals often changes a share by 10 to 60% of itself, and typically moves a centre by 0.1 eV, or by 0.3 for an early metal's d and 0.7 for a metal's p."}, "notes": ["Our DFT code projects the states on free atoms' orbitals, made orthogonal by Löwdin's method, and our own script averages over energy, so counts and shares are approximate.", "A shell's centre is the mean energy of the middle 80% of its filled states, over all its element's atoms, and its marks are the means around their 10% and 90% points. Its count includes its share of the bonds, so a formally empty shell has one too.", "Energies are from the Fermi level, and states are counted down to −12 eV, or −17 for Ti 3d. A shell may have gaps between its marks, so its centre is a mean and needn't be a level. Weight in a distant band can pull a mark far out, and the centre too.", "Densities of states are of both spins, and are converged to about 5%, except beside narrow peaks and in dips. Those at the Fermi level are averaged over about 0.1 eV, so beside a steep edge they take in its tail.", "The rest of the states lies in shells that aren't named, such as most elements' outer s, or in no orbital, as between the atoms. Most metals' empty p shells aren't projected on, so their neighbours' counts and shares take in part of that weight.", "These states are calculated without spin–orbit coupling, which would split Au 5d."], "values": {"filled_shells": {"Ti 3d": {"electrons_per_atom": 3.0, "centre_eV": -2.09, "lower_mark_eV": -5.9, "upper_mark_eV": -0.2}, "Cu 3d": {"electrons_per_atom": 9.7, "centre_eV": -2.92, "lower_mark_eV": -4.2, "upper_mark_eV": -2.1}, "Au 5d": {"electrons_per_atom": 9.5, "centre_eV": -5.58, "lower_mark_eV": -6.3, "upper_mark_eV": -3.3}}, "states_at_the_fermi_level_per_eV_per_atom": 0.79, "mean_states_per_eV_per_atom_in_ranges_from_the_fermi_level": {"−1.5 to 0 eV": 0.58, "−0.3 to 0 eV": 0.72, "0 to 0.3 eV": 0.72, "0 to 1.5 eV": 0.86}, "shares_at_the_fermi_level_percent": {"Ti 3d": 67, "Cu 3d": 11, "Au 5d": 5, "the rest": 17}, "states_at_the_fermi_level_per_eV_per_atom_of_its_element": {"Ti 3d": 2.12, "Cu 3d": 0.17, "Au 5d": 0.14}}, "structure": {"cell": {"a": 6.105}, "sites": [["Ti", "4a", 0, 0, 0], ["Cu", "4b", 0.5, 0.5, 0.5], ["Cu", "4c", 0.25, 0.25, 0.25], ["Au", "4d", 0.75, 0.75, 0.75]], "relaxed_in": "r²SCAN", "starting_structure": "a calculated one from the Open Quantum Materials Database"}, "ground_state": {"method": "r²SCAN", "program": "our DFT code", "energy_above_hull_meV_per_atom": 81, "magnetic_order": "none"}, "notes_on_the_results": {"notes": ["Within 1.5 eV of the Fermi level the density of states, per eV and atom and averaged over about 0.1 eV, is highest (2.57) at +1.30 eV. Within 1.5 eV of the Fermi level it is lowest (0.22) at +0.60 eV."]}, "run_times": {"this_property": ["Our DFT code, r²SCAN single point with density of states (4 atoms, 10×10×10 k-mesh, 19×19×19 k-mesh for the density of states): 26 s on 4 vCPUs (Intel Xeon)."]}}